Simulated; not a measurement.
{"material": "amorphous Bi₁₃Al₈Te₇₉ oxide", "family": "optical oxide films and glasses", "design": {"base": "Te", "second": "Bi", "second_percent": 13, "third": "Al", "third_percent": 8, "fourth": null, "fourth_percent": 0}, "nominal_atomic_percent": {"Al": 2.76, "Bi": 4.49, "O": 65.46, "Te": 27.29}, "method": "One cell of this glass, which learned potentials quenched from the melt and DFT then relaxed. One cell's values scatter about the glass's. Springs kept the hot anions from pairing. So fast a quench leaves more disorder than a real glass has, and the composition may really crystallise or unmix. VASP then calculated the cells in r²SCAN+rVV10 at one k-point, without spin. A learned potential proposes how the ions follow a strain or a field, and directions in which it slides are pinned. That can leave one cell's modulus a fifth too high. The moduli are Voigt's averages, an upper bound. Neighbours are counted within 1.32 times the cation's usual distance to its three nearest anions, and their means are over the cations. The mean bond length averages each kind of bond's median. The formation energy is from the elements' crystals and molecules, with no correction. The electrons' responses are plain r²SCAN's. The spectrum is of independent electrons on a finer mesh, with the empty bands raised by HSE06's shift. Tauc's line is fitted where α is 30,000 to 200,000 per cm, and no gap is given where it ends well below the cells' lowest transitions. The index is at 633 nm, from ε∞ in a finite field, with that spectrum's dispersion.", "check_against_measurements": {"summary": "Against measurements on dense films and bulk glasses of oxides and oxynitrides, this method's mean error, and its root-mean-square error in a change, were: density 1% low and 5% (45 cases); Young's modulus 18% low and 21% (29 cases); index 1% high and 3% (34 cases); dielectric constant κ 3% low and 37% (76 cases); Tauc gap 13% low and 23% (31 cases, and 1 with no value). Over amorphous materials of all sorts, they were 1% high and 2% for 50 bond lengths, and 1% high and 13% for 53 coordination numbers. No formation energy or thermal conductivity was compared.", "properties": {"density": {"bar": "met", "least_change_taken_as_resolved": "12%"}, "Young's modulus": {"bar": "missed, with an error in a change of 21% (23% among films), against a bar of 11% and 64% for predicting no change", "least_change_taken_as_resolved": "26%"}, "refractive index": {"bar": "missed, with an error in a change of 4.1% among films, against a bar of 3.5% and 19% for predicting no change", "least_change_taken_as_resolved": "7%"}, "dielectric constant κ": {"bar": "missed, with an error in a change of 37% (45% among films), against a bar of 15% and 90% for predicting no change", "least_change_taken_as_resolved": "57%"}, "Tauc gap": {"bar": "missed, with an error in a change of 23%, against a bar of 9% and 39% for predicting no change", "least_change_taken_as_resolved": "26%"}, "mean bond length": {"bar": "missed, with an error in a change of 2.7% among films, against a bar of 2% and 22% for predicting no change", "least_change_taken_as_resolved": "4%"}, "mean coordination number": {"bar": "missed, with an error in a change of 13% (15% among films), against a bar of 10% and 69% for predicting no change", "least_change_taken_as_resolved": "17%"}}}, "atoms_in_the_cell": {"Al": 3, "Bi": 5, "O": 66, "Te": 27}, "density_g_per_cm3": 5.846, "mean_coordination": 4.371, "mean_bond_length_angstrom": 2.028, "formation_energy_ev_per_atom": -1.288, "hse06_gap_between_levels_at_gamma_ev": 3.594, "failures": ["It gave no response to a field. Its Born charges missed their sum rule by over 0.1 e an atom, as a stalled run's can, and it is left out.", "It gave no elastic constants. They came out unstable, which this method's noise can cause."], "structure_from_the_learned_potential": {"cubic_cell_side_angstrom": 11.624, "positions_angstrom": {"Al": [[7.448, 2.376, 0.771], [11.589, 6.374, 5.94], [0.891, 10.555, 5.078]], "Bi": [[10.721, 8.991, 10.246], [5.158, 7.062, 10.337], [4.648, 1.343, 10.707], [8.009, 1.151, 4.696], [10.565, 11.263, 7.378]], "O": [[9.504, 1.741, 9.187], [0.315, 11.216, 9.202], [0.004, 3.249, 10.816], [2.075, 1.483, 0.146], [10.011, 9.344, 7.993], [3.644, 8.587, 11.52], [11.323, 6.942, 10.961], [6.179, 5.686, 4.027], [10.755, 5.014, 1.102], [5.174, 11.244, 0.494], [0.969, 9.157, 0.378], [11.01, 6.782, 7.636], [1.438, 9.214, 4.157], [6.938, 5.813, 9.86], [8.736, 6.882, 0.63], [4.519, 2.59, 0.933], [5.951, 5.095, 7.22], [10.189, 7.558, 5.499], [6.076, 10.439, 5.998], [8.208, 0.869, 6.878], [6.737, 1.6, 2.32], [1.185, 8.634, 9.139], [1.013, 10.606, 6.823], [7.938, 11.133, 9.306], [2.288, 2.248, 2.684], [7.412, 3.28, 5.021], [8.991, 3.163, 0.112], [5.267, 11.103, 8.331], [1.371, 0.394, 4.331], [5.531, 1.004, 4.705], [6.755, 1.671, 10.919], [2.128, 4.029, 9.035], [9.211, 10.783, 3.04], [9.863, 10.175, 0.417], [1.115, 4.529, 2.748], [2.923, 7.812, 2.235], [10.744, 10.38, 5.122], [11.403, 2.242, 1.579], [10.922, 4.747, 5.498], [6.748, 4.068, 1.014], [2.856, 10.708, 1.75], [8.768, 1.0, 1.117], [9.959, 2.201, 4.902], [2.737, 1.686, 8.312], [3.01, 8.473, 6.538], [6.413, 10.465, 3.187], [4.969, 3.213, 9.294], [0.847, 6.566, 4.411], [7.763, 8.03, 2.909], [4.172, 9.346, 4.049], [8.705, 5.43, 7.652], [0.184, 2.325, 6.845], [1.535, 5.885, 6.866], [4.24, 5.151, 11.252], [5.355, 7.924, 8.039], [4.934, 3.263, 3.4], [11.38, 4.308, 8.437], [9.188, 7.476, 9.555], [0.317, 7.308, 1.985], [6.011, 6.595, 1.269], [6.257, 9.173, 10.287], [3.06, 2.28, 5.397], [8.258, 9.436, 5.187], [2.56, 10.908, 10.578], [5.254, 1.796, 7.099], [3.318, 6.461, 8.779]], "Te": [[8.357, 10.729, 1.349], [6.633, 9.747, 8.568], [3.876, 3.121, 7.774], [1.936, 10.277, 8.661], [9.2, 7.499, 7.622], [4.909, 1.448, 2.769], [11.343, 5.776, 2.953], [0.74, 2.63, 8.89], [7.716, 1.324, 8.746], [1.451, 3.131, 1.14], [7.636, 6.284, 2.205], [6.326, 9.154, 4.469], [1.112, 5.828, 8.701], [5.737, 4.155, 4.994], [1.779, 7.495, 0.69], [9.787, 9.014, 4.134], [4.02, 6.975, 7.082], [4.669, 0.147, 6.274], [4.482, 9.68, 1.272], [2.819, 7.98, 4.247], [1.459, 2.263, 4.485], [7.22, 4.589, 8.499], [4.926, 4.627, 1.275], [10.339, 1.867, 11.524], [10.151, 3.32, 6.427], [9.867, 5.723, 11.194], [1.496, 11.212, 0.476]]}}, "structure_relaxed_by_dft": {"cubic_cell_side_angstrom": 11.692, "positions_angstrom": {"Al": [[7.531, 2.364, 0.723], [11.58, 6.402, 5.953], [0.891, 10.606, 5.122]], "Bi": [[10.809, 9.073, 10.309], [5.074, 7.213, 10.277], [4.695, 1.273, 10.759], [8.05, 1.088, 4.728], [10.629, 11.351, 7.423]], "O": [[9.572, 1.672, 9.233], [0.323, 11.294, 9.255], [0.05, 3.225, 10.891], [2.126, 1.481, 0.18], [10.078, 9.418, 8.051], [3.673, 8.702, 11.613], [11.374, 7.01, 11.032], [6.3, 5.629, 4.094], [10.893, 5.033, 1.062], [5.208, 11.31, 0.581], [0.974, 9.223, 0.397], [11.024, 6.835, 7.668], [1.46, 9.246, 4.243], [6.906, 6.034, 9.87], [8.854, 6.914, 0.757], [4.602, 2.536, 0.931], [5.969, 5.008, 7.339], [10.224, 7.629, 5.517], [6.082, 10.512, 6.05], [8.271, 0.815, 6.924], [6.809, 1.597, 2.278], [1.194, 8.734, 9.162], [1.039, 10.713, 6.863], [7.946, 11.202, 9.345], [2.316, 2.239, 2.699], [7.484, 3.235, 5.058], [9.092, 3.152, 0.081], [5.321, 11.233, 8.373], [1.32, 0.381, 4.331], [5.618, 1.016, 4.752], [6.828, 1.636, 10.94], [2.06, 4.081, 9.04], [9.287, 10.867, 3.043], [9.936, 10.257, 0.418], [1.111, 4.509, 2.769], [2.908, 7.943, 2.246], [10.809, 10.418, 5.182], [11.502, 2.24, 1.573], [10.858, 4.789, 5.52], [6.824, 4.059, 0.929], [2.87, 10.793, 1.742], [8.855, 0.998, 1.107], [10.02, 2.173, 4.942], [2.686, 1.729, 8.374], [3.009, 8.432, 6.488], [6.475, 10.482, 3.24], [4.902, 3.174, 9.422], [0.797, 6.561, 4.429], [7.837, 7.992, 3.038], [4.196, 9.387, 4.101], [8.699, 5.521, 7.739], [0.139, 2.415, 6.88], [1.446, 5.886, 6.885], [4.361, 5.241, 11.301], [5.32, 7.973, 7.997], [5.051, 3.269, 3.384], [11.376, 4.357, 8.528], [9.239, 7.566, 9.622], [0.363, 7.301, 1.992], [6.113, 6.563, 1.382], [6.191, 9.277, 10.278], [3.09, 2.206, 5.4], [8.32, 9.544, 5.215], [2.555, 10.981, 10.634], [5.237, 1.833, 7.153], [3.298, 6.501, 8.767]], "Te": [[8.448, 10.814, 1.36], [6.647, 9.869, 8.588], [3.877, 3.128, 7.873], [1.935, 10.38, 8.707], [9.233, 7.58, 7.711], [4.972, 1.497, 2.668], [11.438, 5.782, 2.965], [0.7, 2.677, 8.924], [7.779, 1.336, 8.784], [1.481, 3.124, 1.157], [7.743, 6.275, 2.319], [6.382, 9.222, 4.553], [1.025, 5.856, 8.711], [5.808, 4.093, 5.018], [1.799, 7.579, 0.714], [9.849, 9.07, 4.191], [4.026, 6.953, 7.081], [4.703, 0.211, 6.246], [4.489, 9.747, 1.325], [2.857, 8.04, 4.282], [1.493, 2.232, 4.491], [7.261, 4.694, 8.648], [5.059, 4.719, 1.232], [10.442, 1.866, 11.588], [10.152, 3.325, 6.426], [9.94, 5.793, 11.316], [1.516, 11.294, 0.472]]}}, "run_times": ["melt and quench on the learned potential PET-MAD-S 1.6 (with VASP's single points, to correct its pressure), 6 runs (99 to 101 atoms): 3,565 to 7,773 s each on 4 vCPUs (AMD EPYC, Intel Xeon).", "r²SCAN+rVV10 relaxation in VASP, 6 runs (99 to 101 atoms): 460 to 1,570 s each on 16 vCPUs (AMD EPYC).", "r²SCAN response to a field in VASP, 4 runs (99 to 101 atoms): 1,471 to 6,855 s each on 16 vCPUs (AMD EPYC).", "a step, with no result: 1,917 s on 16 vCPUs (Intel Xeon).", "r²SCAN+rVV10 elastic constants in VASP, with no result: 1,122 s on 16 vCPUs (AMD EPYC).", "HSE06 levels in VASP, 4 runs (99 to 101 atoms): 178 to 265 s each on 16 vCPUs (AMD EPYC, Intel Xeon).", "r²SCAN optical spectrum in VASP, 4 runs (99 to 101 atoms): 609 to 845 s each on 16 vCPUs (AMD EPYC).", "r²SCAN+rVV10 force constants in VASP, 3 runs (99 to 101 atoms): 538 to 656 s each on 16 vCPUs (AMD EPYC).", "r²SCAN+rVV10 elastic constants in VASP, 5 runs (99 to 101 atoms): 818 to 2,106 s each on 16 vCPUs (AMD EPYC, Intel Xeon)."]}